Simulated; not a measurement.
{"formula": "Ba2HOBr", "space_group": "Cmme", "property": "relaxed structure and formation energy", "method": {"name": "r²SCAN+rVV10", "program": "dft"}, "notes": ["A learned potential took the relaxation's first steps, and DFT finished it. No distortion of lower symmetry was looked for, except any that an order of spins or orbitals brings, so the crystal may be unstable against one.", "The hull is built from a list of measured and predicted phases of these elements, in the same method. Most of those were relaxed by a learned potential and then loosely by DFT, which in a few left the potential's cell as it was.", "The formation energy leaves out zero-point energy, which matters with so much hydrogen.", "The formation energy is relative to bcc Ba, O₂ molecules, H₂ molecules and solid Br₂.", "The gap in r²SCAN+rVV10 is typically 20 to 30% too narrow, by our tests."], "structure": {"cell": {"a": 6.175, "b": 13.718, "c": 6.072}, "sites": [["Ba", "8m", 0, 0.0977, 0.2257], ["O", "4a", 0.25, 0, 0], ["H", "4b", 0.25, 0, 0.5], ["Br", "4g", 0, 0.25, 0.7488]], "relaxed_in": "r²SCAN+rVV10", "before_relaxation": {"source": "a calculated one, made by putting other elements into a structure from the Materials Project or the Crystallography Open Database and relaxing it with the learned potential PET-OMat", "space_group": "Cmme", "cell": {"a": 6.318, "b": 14.373, "c": 6.209}, "sites": [["Ba", "8m", 0, 0.0934, 0.2255], ["O", "4a", 0.25, 0, 0], ["H", "4b", 0.25, 0, 0.5], ["Br", "4g", 0, 0.25, 0.7583]]}}, "values": {"formation_energy_eV_per_atom": -2.149, "energy_above_hull_meV_per_atom": 0, "cohesive_energy_eV_per_atom": 4.37, "band_gap_eV": 3.71, "gap_is_direct": false, "least_direct_gap_eV": 4.05, "density_g_per_cm3": 4.8, "volume_Å3_per_atom": 25.71, "magnetic_order": "none", "dimensions_of_bonding": 3, "is_polar": false, "nearest_neighbours_Å": {"Ba–O": 2.46, "Ba–H": 2.64, "Ba–Br": 3.57}, "neighbours": {"Ba": "2 O at 2.46 Å (O–Ba–O 78°), 2 H at 2.64 Å and 4 Br (1 at 3.57, 2 at 3.73 and 1 at 3.80 Å) [BaO₂H₂Br₄ square antiprism]", "O": "4 Ba at 2.46 Å", "H": "4 Ba at 2.64 Å", "Br": "8 Ba (2 at 3.57, 4 at 3.73 and 2 at 3.80 Å)"}, "shortest_distances_of_other_pairs_Å": {"Ba–Ba": 3.83}, "lowest_mixture_of_other_formulas": [{"formula": "BaHBr", "space_group": "P4/nmm", "share_of_atoms": 0.6, "formation_energy_eV_per_atom": -1.693, "structure_is_from": "the Materials Project"}, {"formula": "BaO", "space_group": "Fm-3m", "share_of_atoms": 0.4, "formation_energy_eV_per_atom": -2.831, "structure_is_from": "the Materials Project"}], "energy_above_that_mixture_meV_per_atom": -1}, "notes_on_the_results": {"notes": ["Through its 2 O, 2 H and 4 Br, Ba shares faces with 5 Ba, edges with 8 Ba, and corners with 8 Ba.", "Another structure of this formula, one built by analogy with a form of Ba₂OBrF, in space group P3m1, lies 18 meV per atom above the crystal.", "No moments survive from a start with parallel spins.", "The band gap is indirect, from a point near k = (0.44, 0.18, 0.5) to a point near k = (0, 1, 0.07). The least direct gap lies at a point near k = (0, 1, 0.07). Here k is in the reciprocal axes of the conventional cell."], "on_the_method": {"known_error": "On compounds with a large volume per atom in our tests, it missed measured formation enthalpies by 0.06 eV per atom and volumes by 1.7% on average. Its competing phases and elements may have used any of our builds. Put on one zero, their energies agreed within 0.13 meV per atom in nine of ten, but about one magnetic run in fifty ended in another state."}}, "run_times": {"relaxation_and_ground_state": ["The learned potential PET-MAD, first guess at the structure, which DFT may not use (10 atoms): 17 s on 4 vCPUs (Intel Xeon).", "r²SCAN+rVV10 single point, 2 runs (10 atoms): 15 s (36 k-points, spin-polarised) and 16 s (144 k-points) on 4 vCPUs (Intel Xeon).", "r²SCAN+rVV10 relaxation (10 atoms, 36 k-points, 6 steps): 15 s on 4 vCPUs (Intel Xeon).", "r²SCAN+rVV10 single point with band energies (10 atoms, 36 k-points, bands at 63 k-points): 5 s on 16 vCPUs (Intel Xeon).", "r²SCAN+rVV10 single point with band energies, 2 runs (10 atoms, 36 k-points): 11 s (bands at 14 k-points) and 12 s (bands at 17 k-points) on 4 vCPUs (Intel Xeon).", "Together these used 7.1 vCPU-minutes."]}}